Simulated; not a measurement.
{"material": "Pm-3m HfRu(100) on Cmcm HfSi₂(010)", "family": "joints between two conductors", "design": {"substrate": "HfSi2", "film": "HfRu", "fit": 1}, "method": "One abrupt interface between two stoichiometric slabs in vacuum, at 0 K, with the film strained to the substrate. Each crystal was relaxed beforehand in r²SCAN+rVV10 in VASP. The learned potential PET-MAD ranked its faces and endings, and with D3 chose the arrangement, and but for a ferromagnet set the film's thinning and inner displacements and each slab's far face, which DFT holds as they are. r²SCAN+rVV10 in our DFT code (PAW, 480 eV, dipole correction) relaxed up to 6 Å on each side of the interface, and the same atoms of each slab alone, for up to three pairs of endings. The values are those of the pair with the highest work of separation less what its two cuts cost in the potential.", "check_against_measurements": {"summary": "The works were compared with published values for 30 pairs. The 6 pairs of solid elements, whose values rest on estimated surface energies, were 0.27 J/m² off (root mean square), but the 24 of a metal on a carbide, nitride or boride, mostly measured as liquid drops and then raised by 28% (the median by which the solid metals' calculated surface energies exceed their liquids' measured surface tensions), were 1.3 J/m² too high on average, and their differences hardly beat predicting none (1.15 against 1.26 J/m²). The work functions of 41 faces, nearly all of elements, were 0.31 eV off, and 0.11 eV too low on average. Works between other compounds, and the distance, are unchecked. About a fifth of the library was added after this comparison: most of its magnets, ordered alloys and semimetals, every crystal of over 24 atoms, and those with Pr, Nd or a noble gas.", "properties": {"work of separation": {"bar": "missed, with an error in a change of 1.18 J/m², against a bar of 0.45 and 1.44 for predicting no change", "least_change_taken_as_resolved": "1.45 J/m²"}, "contact potential": {"bar": "missed, with an error in a change of 0.41 eV, against a bar of 0.30 and 0.82 for predicting no change", "least_change_taken_as_resolved": "0.45 eV"}}}, "warnings": ["Nothing tests whether the two crystals would react, or whether this interface could be grown. Other faces, endings or oxygen contents can give very different values."], "caution": "Some of these results are doubtful; see the notes after them.", "substrate": {"formula": "HfSi2", "space_group": "Cmcm", "lattice_lengths_A": [3.649, 14.542, 3.638], "face": "(010)", "cells_in_the_ending": 1, "outer_planes_before_relaxing": "Si₂, Hf at 2.1 Å, Si at 2.9 Å", "bare_work_function_eV": 5.43}, "film": {"formula": "HfRu", "space_group": "Pm-3m", "lattice_lengths_A": [3.219, 3.219, 3.219], "face": "(100)", "cells_in_the_ending": 1, "outer_planes_before_relaxing": "Ru, Hf at 1.6 Å", "bare_work_function_eV": 3.99}, "fit": "5 cells of HfRu(100) on 4 of HfSi₂(010), with [02-1] along [001], in 53.1 Å² and 88 atoms; the film is strained by +1.4% and +1.1% in the plane and −0.4% along its normal", "values": {"work_of_separation_J_per_m2": 4.9, "shortest_distance_across_A": 2.32, "contact_potential_eV": -1.44}, "standard_errors": {"work_of_separation_J_per_m2": 0.18, "contact_potential_eV": 0.58, "shortest_distance_across_A": 0.02}, "definitions": {"work_of_separation_J_per_m2": "The energy to part the interface into two relaxed slabs, with the film still strained.", "shortest_distance_across_A": "The shortest distance between an atom of the substrate and one of the film.", "contact_potential_eV": "The film's work function less the substrate's, on the bare faces that join.", "standard_errors": "Rough allowances for tied endings, a field in a slab or charge in r²SCAN's bands. They aren't statistical, and leave out the method's own error."}, "search": ["the learned potential PET-MAD, with D3's dispersion, relaxed 48 placings of 6 pairs of endings, and has a work of separation of 5.08 J/m² for this one", "HfSi₂ ends, before relaxing and in one cell of its face, in Si₂, Hf at 2.1 Å, Si at 2.9 Å", "HfRu ends, before relaxing and in one cell of its face, in Ru, Hf at 1.6 Å"], "other_endings": ["in the same DFT with HfSi₂ ending in Si, Hf at 0.8 Å, Si₂ at 2.9 Å, which ranks 0.22 J/m² behind: contact potential −0.28 eV and work of separation 4.53 J/m²", "in the same DFT with HfSi₂ ending in Hf, Si at 0.8 Å, Si at 2.3 Å, which ranks 0.73 J/m² behind: contact potential −0.58 eV and work of separation 4.18 J/m²", "another pair of endings ties with the first, in this ranking or in the potential's alone, so its values could have come first"], "bonding": "shortest distance across 2.32 Å (Ru–Si, the film's atom first); contacts within 1.17 times their covalent radii and 0.7 Å of both atoms' shortest: Ru–Si 37.7 per nm² at 2.32–2.75 Å, Hf–Si 7.5 per nm² at 3.03 Å", "structure": {"cell_A": [[7.276, 0.0, 0.0], [0.0, 7.299, 0.0], [0.0, 0.0, 38.4]], "symbols": "Hf Si Si Hf Si Si Hf Si Si Hf Si Si Hf Si Si Hf Si Si Hf Si Si Hf Si Si Hf Si Si Hf Si Si Hf Si Si Hf Si Si Hf Si Si Hf Si Si Hf Si Si Hf Si Si Hf Ru Hf Ru Hf Ru Hf Ru Hf Ru Hf Ru Hf Ru Hf Ru Hf Ru Hf Ru Hf Ru Hf Ru Hf Ru Hf Ru Hf Ru Hf Ru Hf Ru Hf Ru Hf Ru Hf Ru", "substrate_atoms": 48, "positions_from_the_learned_potential_A": [[2.73, 3.65, 6.74], [0.91, 1.82, 6.95], [2.73, 1.82, 8.74], [0.91, 3.65, 9.58], [0.91, 1.82, 11.65], [2.73, 0.0, 11.65], [2.73, 1.82, 13.75], [0.92, 7.28, 14.49], [2.71, 3.68, 16.04], [0.91, 1.82, 16.73], [0.82, 3.51, 19.05], [2.83, 1.61, 18.64], [2.73, 7.3, 6.74], [0.91, 5.47, 6.95], [2.73, 5.47, 8.74], [0.91, 7.3, 9.58], [0.91, 5.47, 11.65], [2.73, 3.65, 11.65], [2.73, 5.47, 13.75], [0.9, 3.67, 14.49], [2.72, 7.26, 16.04], [0.91, 5.48, 16.92], [0.99, 0.16, 19.06], [2.88, 5.39, 19.06], [6.36, 3.65, 6.74], [4.54, 1.82, 6.95], [6.37, 1.82, 8.74], [4.55, 3.65, 9.58], [4.55, 1.82, 11.65], [6.37, 0.0, 11.65], [6.37, 1.82, 13.75], [4.55, 7.28, 14.48], [6.38, 3.69, 16.05], [4.55, 1.83, 16.59], [4.33, 3.55, 18.64], [6.28, 2.04, 18.64], [6.36, 7.3, 6.74], [4.54, 5.47, 6.95], [6.37, 5.47, 8.74], [4.55, 7.3, 9.58], [4.55, 5.47, 11.65], [6.37, 3.65, 11.65], [6.37, 5.47, 13.75], [4.55, 3.67, 14.48], [6.4, 7.27, 16.04], [4.55, 5.48, 16.74], [4.77, 0.1, 18.65], [6.22, 5.56, 19.06], [4.54, 1.83, 31.66], [3.81, 6.93, 30.16], [4.54, 1.83, 28.48], [3.81, 6.94, 26.89], [4.54, 1.83, 25.28], [3.76, 6.98, 23.67], [4.54, 1.83, 22.07], [3.32, 7.28, 20.46], [6.0, 6.21, 31.66], [5.27, 4.01, 30.16], [6.0, 6.21, 28.48], [5.27, 4.02, 26.89], [5.99, 6.2, 25.27], [5.32, 3.98, 23.66], [5.93, 6.03, 22.06], [5.77, 3.67, 20.46], [1.63, 0.37, 31.66], [0.9, 5.47, 30.16], [1.63, 0.37, 28.48], [0.9, 5.48, 26.89], [1.62, 0.37, 25.27], [0.91, 5.48, 23.66], [1.46, 0.44, 22.07], [0.91, 5.48, 20.5], [3.09, 4.75, 31.66], [2.36, 2.55, 30.16], [3.09, 4.75, 28.48], [2.36, 2.56, 26.89], [3.09, 4.76, 25.27], [2.4, 2.61, 23.67], [3.16, 4.92, 22.07], [2.71, 3.06, 20.45], [0.18, 3.29, 31.66], [6.72, 1.09, 30.16], [0.18, 3.29, 28.48], [6.73, 1.1, 26.89], [0.19, 3.28, 25.27], [6.68, 1.04, 23.67], [0.36, 3.21, 22.06], [6.39, 0.6, 20.46]], "relaxed_positions_A": [[2.73, 3.65, 6.74], [0.91, 1.82, 6.95], [2.73, 1.82, 8.74], [0.91, 3.65, 9.58], [0.91, 1.82, 11.65], [2.73, 0.0, 11.65], [2.73, 1.82, 13.75], [0.91, 7.28, 14.49], [2.71, 3.67, 16.04], [0.91, 1.83, 16.75], [0.82, 3.49, 19.09], [2.83, 1.6, 18.67], [2.73, 7.3, 6.74], [0.91, 5.47, 6.95], [2.73, 5.47, 8.74], [0.91, 7.3, 9.58], [0.91, 5.47, 11.65], [2.73, 3.65, 11.65], [2.73, 5.47, 13.75], [0.91, 3.67, 14.49], [2.72, 7.25, 16.04], [0.91, 5.47, 16.93], [0.99, 0.17, 19.1], [2.9, 5.4, 19.09], [6.36, 3.65, 6.74], [4.54, 1.82, 6.95], [6.37, 1.82, 8.74], [4.55, 3.65, 9.58], [4.55, 1.82, 11.65], [6.37, 0.0, 11.65], [6.37, 1.82, 13.75], [4.55, 7.28, 14.46], [6.38, 3.7, 16.04], [4.55, 1.82, 16.6], [4.32, 3.55, 18.67], [6.27, 2.06, 18.67], [6.36, 7.3, 6.74], [4.54, 5.47, 6.95], [6.37, 5.47, 8.74], [4.55, 7.3, 9.58], [4.55, 5.47, 11.65], [6.37, 3.65, 11.65], [6.37, 5.47, 13.75], [4.55, 3.67, 14.46], [6.39, 7.28, 16.04], [4.55, 5.47, 16.75], [4.78, 0.1, 18.67], [6.2, 5.55, 19.09], [4.55, 1.83, 31.67], [3.82, 6.93, 30.17], [4.55, 1.83, 28.49], [3.82, 6.94, 26.9], [4.55, 1.83, 25.3], [3.78, 6.96, 23.71], [4.55, 1.83, 22.11], [3.34, 7.28, 20.49], [6.0, 6.21, 31.67], [5.27, 4.01, 30.17], [6.0, 6.21, 28.49], [5.27, 4.02, 26.9], [6.0, 6.2, 25.28], [5.31, 3.99, 23.71], [5.93, 6.02, 22.07], [5.75, 3.67, 20.49], [1.64, 0.37, 31.67], [0.91, 5.47, 30.17], [1.64, 0.37, 28.49], [0.91, 5.48, 26.9], [1.62, 0.37, 25.28], [0.91, 5.48, 23.68], [1.45, 0.44, 22.07], [0.91, 5.48, 20.47], [3.09, 4.75, 31.67], [2.36, 2.55, 30.17], [3.09, 4.75, 28.49], [2.36, 2.56, 26.9], [3.09, 4.76, 25.28], [2.39, 2.59, 23.71], [3.16, 4.93, 22.07], [2.71, 3.05, 20.49], [0.18, 3.29, 31.67], [6.73, 1.09, 30.17], [0.18, 3.29, 28.49], [6.73, 1.1, 26.9], [0.19, 3.28, 25.28], [6.7, 1.06, 23.71], [0.37, 3.22, 22.07], [6.38, 0.61, 20.49]], "largest_force_eV_per_A": 0.047}, "notes_on_the_results": {"known_limit": "Where a line on other endings gives only their values, their warnings weren't printed. Such an ending may have a field, charge in its bands, next to no gap or rearranged atoms, as about half of those in a test of junctions did. "}, "run_times": ["structure search with the learned potential PET-MAD and D3 (88 atoms): 175 s on 16 vCPUs (AMD EPYC).", "r²SCAN+rVV10 relaxation of a slab in our DFT code, 7 runs (40 to 88 atoms): 40 to 281 s each on 16 vCPUs (AMD EPYC, Intel Xeon).", "r²SCAN+rVV10 single point of a slab in our DFT code, 7 runs (40 to 88 atoms): 45 to 563 s each on 16 vCPUs (AMD EPYC, Intel Xeon)."]}